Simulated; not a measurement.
{"formula": "V3O4F2", "space_group": "P-1", "property": "plasma frequency and Fermi velocity", "method": {"name": "r²SCAN+U (U = 1 eV on V)", "program": "The DFT code and BoltzTraP2 26.3.1", "known_error": "In our tests on 28 metals, its plasma frequencies missed the measured ones by 13% in the median and were mostly too high, most of all in the magnets Fe and FeSn, at 1.7 and 2.6 times the measured."}, "notes": ["BoltzTraP2 interpolated the bands from 1542 irreducible k-points. The sums over the Fermi surface are at 300 K, without spin–orbit coupling. The plasma frequency is Drude's, unscreened. All electrons are taken to have one mean free path λ, which isn't calculated. Correlations that make electrons heavier are left out.", "These figures depend on the U, and this method can leave a real Mott insulator metallic.", "These are the figures of the magnetic order that is given, and can change much with that order.", "The remaining notes are on the crystal's structure and ground state.", "r²SCAN+U can choose the wrong magnetic order, or give one to a crystal that really has none."], "caution": "Some of these results are doubtful; see the notes after them.", "values": {"plasma_frequency_eV": 0.22, "rms_fermi_velocity_1e5_m_per_s": 1.0, "resistivity_times_mean_free_path_1e-16_ohm_m2": null, "lowest_plasma_frequency_eV": 0.14, "highest_plasma_frequency_eV": 0.31, "resistivity_times_mean_free_path_along_best_axis_1e-16_ohm_m2": 596, "resistivity_times_mean_free_path_along_worst_axis_1e-16_ohm_m2": null, "spin_polarisation_of_current_percent": 100}, "structure": {"cell": {"a": 5.475, "b": 5.493, "c": 7.148, "alpha": 72.97, "beta": 72.11, "gamma": 72.35}, "sites": [["V", "1a", 0, 0, 0], ["V", "1b", 0, 0, 0.5], ["V", "2i", 0.2945, 0.3699, 0.1518], ["V", "2i", 0.3528, 0.3527, 0.6689], ["O", "2i", 0.0223, 0.6436, 0.1752], ["O", "2i", 0.1085, 0.1094, 0.1955], ["O", "2i", 0.3064, 0.7074, 0.5005], ["O", "2i", 0.4337, 0.439, 0.8747], ["F", "2i", 0.2332, 0.2465, 0.4601], ["F", "2i", 0.3778, 0.9584, 0.8249]], "relaxed_in": "r²SCAN+U (U = 1 eV on V)", "starting_structure": "a calculated one from the Materials Project"}, "ground_state": {"method": "r²SCAN+U", "program": "dft", "energy_above_hull_meV_per_atom": 12, "magnetic_order": "ferromagnetic"}, "notes_on_the_results": {"notes": ["The plasma frequency is 0.31 eV at 24° from [10−1], 0.17 at 17° from [1−11] and 0.14 at 8° from [110], with a root mean square of 0.22.", "The resistivity times λ is 596 × 10⁻¹⁶ Ω m² at 24° from [10−1], 1600 at 17° from [1−11] and 2200 at 8° from [110], with a harmonic mean of 1100. A product of over 999 isn't given as a value, since it is only rough, and the k-mesh's noise can make it far too low.", "The mean plasma frequency is 0.22 eV for the majority spin and 0.00 eV for the minority spin, which add in squares. In these sums the two spins have 0.02 and 0.00 states per eV and atom. With one relaxation time, the current's spin polarisation is 100%, in favour of the majority spin.", "A plasma frequency under 0.2 eV may be mostly the k-mesh's noise.", "In this method it has few carriers, whose number rests on a slight overlap of the bands, so these figures are only rough.", "The remaining notes are on the crystal's structure and ground state.", "Another structure of this formula, one from the Materials Project in space group Pmn2_1, lies 11 meV per atom below the crystal.", "The crystal comes out as a metal with its U, which suits insulators: a U favours moments, and an order of charges or orbitals that would open a gap can be missed."]}, "run_times": {"this_property": ["r²SCAN+U single point with band energies, 6 runs (18 atoms, 480 k-points, spin-polarised): from 84 s (bands at 212 k-points) to 2.4 min (bands at 771 k-points) on 16 vCPUs (Intel Xeon), summing to 11 min.", "BoltzTraP2, band interpolation and Boltzmann transport, 3 runs (18 atoms, 5 bands): from 3 s (212 irreducible k-points) to 8 s (1,542 irreducible k-points) on 4 vCPUs (AMD EPYC), summing to 14 s.", "Together these used 2.9 vCPU-hours."]}}